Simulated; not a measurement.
{"formula": "BaAl2Te4", "space_group": "P4/nbm", "property": "point defect", "of": {"defect": "interstitial Ba"}, "method": {"name": "r²SCAN+rVV10 supercell at one k-point, searched from several starting structures in PBEsol, corrected for its size, and set against HSE06's band edges", "program": "VASP 6.6.1, with our DFT code for the band edges and the permittivity, and pydefect 0.10.1 for the correction", "known_error": "This sort of defect wasn't checked systematically, but donors' levels deeper than 0.1 eV were 0.4 eV from measured ones on average, and anion vacancies' 0.6 eV; formation energies were 0.5 eV off for Schottky and Frenkel pairs, nearly all in halides, and a like calculation of neutral oxygen vacancies was 0.8 eV off."}, "notes": ["Charges from +2 to 0 were calculated, in a supercell of 56 atoms whose images lie 13.4 Å apart. There, at one mean-value k-point, away from Γ, VASP relaxed four defect structures with PBEsol, and then, with r²SCAN+rVV10, the best at each charge that the defect held. A relaxation stops, often at its first step in the second functional, once it is predicted to gain under 4 meV more in the first or 8 meV in the second, and that gain is counted. One that runs out of steps may have up to 50 meV left. The size correction (after Kumagai and Oba) uses a static permittivity of 8.7 to 10.6 by axis.", "Only its likeliest places were calculated, so a lower one may have been missed. Only the nearest neighbours are listed, so longer bonds may be left out.", "The remaining notes are on the crystal's structure and ground state.", "The gap in r²SCAN+rVV10 is typically 20 to 30% too narrow, by our tests.", "With spin–orbit coupling a gap in r²SCAN+rVV10 is usually too narrow, so it needn't be nearer the real one than the gap without."], "caution": "Some of these results are doubtful; see the notes after them.", "structure": {"origin_choice": 2, "cell": {"a": 8.551, "c": 6.709}, "sites": [["Ba", "2a", 0.25, 0.25, 0], ["Al", "2c", 0.75, 0.25, 0], ["Al", "2d", 0.75, 0.25, 0.5], ["Te", "8m", 0.0821, 0.9179, 0.2513]], "relaxed_in": "r²SCAN+rVV10", "starting_structure": "a measured one from the Crystallography Open Database"}, "values": {"host_band_gap_eV": 2.25, "stable_charges": [2, 1], "further_charges_may_be_stable": true, "transition_levels": [{"charges": "+2/+1", "above_valence_band_eV": null, "below_conduction_band_eV": null}], "formation_energy_with_fermi_level_at_valence_band_top_eV": {"+2": -1.73, "+1": null}, "formation_energy_with_fermi_level_in_mid_gap_eV": 0.52, "growth_for_these_energies": {"favours_the_defect": "most", "chemical_potentials_from_elements_at_0_K_eV": {"Ba": -3.16}, "in_equilibrium_with": ["elemental Al", "solid BaTe from the Materials Project"]}, "opposite_growth": {"chemical_potentials_from_elements_at_0_K_eV": {"Ba": -4.78}, "in_equilibrium_with": ["solid Al₂Te₃ from the Materials Project", "solid Al₂Te₅ from the Materials Project"], "adds_to_formation_energy_eV": 1.62}, "unpaired_electrons": {"+2": 0, "+1": 1}}, "ground_state": {"method": "r²SCAN+rVV10", "program": "our DFT code", "energy_above_hull_meV_per_atom": 0, "magnetic_order": "none"}, "notes_on_the_results": {"notes": ["Aligned by the mean electrostatic potential, HSE06's valence-band top lies 0.23 eV below r²SCAN+rVV10's, and its conduction-band bottom 0.10 eV above r²SCAN+rVV10's, whose gap is 1.93 eV with the supercell's settings. These values leave out spin–orbit coupling, which narrows the ground state's gap by 0.24 eV. Unless it is said below, a deep level stays put while those edges move, so its depth changes by that edge's shift.", "It isn't known whether the defect can turn negative.", "At a charge of +2, it has 8 Te at 3.57 Å, 2 Ba at 3.94 Å and 4 Al at 4.26 Å. At a charge of +1 the defect has the localised electron. 38% of its orbital is on one Ba, with 39% in all on two more Ba nearby. The first Ba's 8 bonds to Te, of 3.57 Å, change by between −0.01 and +0.01 Å.", "From its element at 0 K, whatever else that would form, it costs 3.16 eV less.", "The following capture's numbers are only for information, and aren't settled, since the energy of one of its two charges isn't. At a charge of +1 the defect can capture a hole from the valence-band top, which frees 1.85 eV. The atoms then move, by 1.7 amu^½ Å in mass-weighted distance, and give 0.08 eV to phonons, so the emission peaks at 1.77 eV. Of that relaxation, 0.05 eV is the correction for the cell's size, mostly for the ions' polarisation beyond it. The motion and its forces are only those within the cell. They relax too little within the cell for the phonons' energy to be told from noise, but by a classical estimate the band is 0.15 eV wide at half its height at 300 K. As it came, that energy is 20 meV, for a Huang–Rhys factor of 3.9, which is only for information. The two states' parabolas cross 10.1 eV up, which is the classical barrier to capture without light. Any error in HSE06's gap passes into these energies.", "These further numbers aren't settled. A state at a charge of 0 isn't counted, since some of the charge is in a band. If it is counted, then by r²SCAN+rVV10's own states, at +2, +1 and 0, without the trapped one, (+1/0) lies 0.39 eV inside the conduction band. A carrier in a wide orbital is counted from its band edge there, and moves with it from r²SCAN to HSE06. The energy of so spread an electron depends on the cell. At its one k-point, the perfect crystal's lowest empty level lies 0.39 eV above the conduction-band bottom.", "At a charge of +1 the electron is loosely trapped. In our tests such ones came out up to 1.1 eV deeper than in HSE06, so that charge's energy and levels aren't settled. Whether a charge more negative than +1 is stable isn't known, since that turns on an energy that this method can't give.", "These numbers aren't settled, and are only for information. With the Fermi level at the valence-band top, the formation energy came out at 0.12 eV at a charge of +1 and 2.32 eV or less at 0. A bound isn't a run's energy, but that of the next charge with a weakly bound carrier added. A localised carrier's energy is from an orbital of the distorted cell without it, and moves with its band edge from r²SCAN to HSE06. Counted from the valence-band top, the runs put the level (+2/+1) at 1.85 eV.", "With the Fermi level less than 0.87 eV above the valence-band top its energy is below zero, so it would form until it had pushed the Fermi level back."]}, "run_times": {"this_property": ["Our DFT code, r²SCAN single point, 2 runs (14 atoms): 11 s (24 k-points) and 13 s (72 k-points) on 4 vCPUs (AMD EPYC).", "Our DFT code, r²SCAN single point with band energies (14 atoms, 24 k-points, bands at 34 k-points): 9 s on 16 vCPUs (AMD EPYC).", "Our DFT code, r²SCAN single point with band energies, 2 runs (14 atoms): 11 s (54 k-points, bands at 4 k-points) and 12 s (24 k-points, bands at 11 k-points) on 4 vCPUs (AMD EPYC).", "Our DFT code, HSE06 single point with band energies (14 atoms, 36 k-points, bands at 1 k-point): 1.8 min on 16 vCPUs (Intel Xeon).", "Our DFT code, r²SCAN DFPT Γ-point phonons, permittivity and Born charges with their ground state (14 atoms, 36 k-points, further k-points of its own for the field's response): 14 min on 4 vCPUs (AMD EPYC 7R32).", "pydefect, finite-size charge corrections, 9 runs: 2 to 3 s each on 4 vCPUs, summing to 22 s.", "Its runs, timed or not, include those on the perfect crystal, and any on an element, but not those behind its hull of competing phases."]}}